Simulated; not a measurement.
{"formula": "YIn2AlS6", "space_group": "C2/c", "property": "electric field gradients and quadrupole couplings", "method": {"name": "r²SCAN+rVV10", "program": "dft", "known_error": "In our tests on 74 crystals, 83 quadrupole couplings of various elements lay typically 10% from the measured ones, and within 25% four times in five, though small ones can be far off."}, "notes": ["The gradients are for atoms at rest. Vzz is the tensor's principal value of largest size. A coupling is the size of eQVzz/h, for the isotope's tabulated quadrupole moment Q (Stone, IAEA, INDC(NDS)-0833, 2021). A site's number counts its element's sites in the structure's order.", "Spin–orbit coupling is left out, which can move the gradients at and beside In. In our tests it moved some heavy elements' by next to nothing, and Bi's in Bi₂Se₃ by over half.", "The remaining notes are on the crystal's structure and ground state.", "The gap in r²SCAN+rVV10 is typically 20 to 30% too narrow, by our tests."], "caution": "Some of these results are doubtful; see the notes after them.", "values": {"sites": {"Y": {"Vzz_1e21_V_per_m2": -5.47, "asymmetry": 0.7}, "In": {"Vzz_1e21_V_per_m2": -10.2, "asymmetry": 0.44, "isotope": "115In", "quadrupole_coupling_size_MHz": 191, "highest_NQR_line_MHz": 31.4}, "Al": {"Vzz_1e21_V_per_m2": -2.01, "asymmetry": 0.55, "Vzz_axis": "at 19° to its shortest bond (to S)", "isotope": "27Al", "quadrupole_coupling_size_MHz": 7.14, "highest_NQR_line_MHz": 2.04}, "S1": {"Vzz_1e21_V_per_m2": -9.04, "asymmetry": 0.75, "isotope": "33S", "quadrupole_coupling_size_MHz": 15.2, "highest_NQR_line_MHz": 8.26}, "S2": {"Vzz_1e21_V_per_m2": -6.33, "asymmetry": 0.88, "isotope": "33S", "quadrupole_coupling_size_MHz": 10.6, "highest_NQR_line_MHz": 5.96}, "S3": {"Vzz_1e21_V_per_m2": 4.53, "asymmetry": 0.62, "isotope": "33S", "quadrupole_coupling_size_MHz": 7.59, "highest_NQR_line_MHz": 4.03}}}, "structure": {"cell": {"a": 11.855, "b": 13.135, "c": 6.74, "beta": 111.67}, "sites": [["Y", "4e", 0, 0.0985, 0.25], ["In", "8f", 0.1224, 0.4131, 0.1566], ["Al", "4e", 0, 0.8272, 0.25], ["S", "8f", 0.1215, 0.2287, 0.0741], ["S", "8f", 0.1192, 0.411, 0.526], ["S", "8f", 0.1295, 0.0659, 0.6726]], "relaxed_in": "r²SCAN+rVV10", "starting_structure": "a calculated one from the Alexandria database"}, "ground_state": {"method": "r²SCAN+rVV10", "program": "dft", "energy_above_hull_meV_per_atom": 91, "magnetic_order": "none"}, "notes_on_the_results": {"notes": ["By Löwdin's projections, Al's p orbital along the axis of Vzz holds 0.59 electrons, and the two across it 0.52 each on average. These counts move charge from anions to cations, so they compare only between sites with like neighbours, and to about 0.03 electron. In our tests an imbalance of under 0.2 electron followed the gradient poorly.", "Where the asymmetry is near 1, Vzz's sign and axis say little."]}, "run_times": {"this_property": ["r²SCAN+rVV10 single point with electric field gradients (20 atoms, 90 k-points): 13 s on 16 vCPUs (AMD EPYC).", "r²SCAN+rVV10 single point (20 atoms, 90 k-points): 19 s on 16 vCPUs (AMD EPYC).", "Together these used 8.5 vCPU-minutes."]}}